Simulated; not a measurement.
{"formula": "La3PdGa5O14", "space_group": "P321", "property": "electronic permittivity and Born charges", "method": {"name": "HSE06 perturbation theory, with the ions held, on the structure from r²SCAN", "program": "dft", "known_error": "In our tests of HSE06 on 19 crystals without moments, the electronic permittivity was typically 2% from the measured one, and at worst 35% too low."}, "notes": ["The indices and the reflectance, at normal incidence, hold well below the gap and above the vibrations, and the polarisability is by Clausius and Mossotti's relation. A single permittivity is a mean over directions, and the single index and the reflectance follow from the mean electronic permittivity. The principal indices are listed lowest first, and the birefringence is their spread.", "Tensors have x along a and y in the plane of a and b, and a Born tensor is that of the atom at its site's listed position, with a row for each direction of the field. An element's sites are numbered in the structure's order.", "The structure's stability wasn't tested in HSE06.", "The remaining notes are on the crystal's structure and ground state.", "In our tests on compounds of Rh, Ir, Pd, Pt or Au with oxygen or a halogen, the gap in r²SCAN was typically 30 to 50% narrower than HSE06's, which may itself be too wide."], "values": {"electronic_permittivity": 3.99, "refractive_index": 2.0, "principal_refractive_indices": [1.978, 1.978, 2.037], "birefringence": 0.059, "reflectance_below_the_gap": 0.111, "electronic_polarisability_Å3_per_formula_unit": 36.1, "electronic_permittivity_tensor": [[3.91, 0, 0], [0, 3.91, 0], [0, 0, 4.15]], "born_charges_e": [{"site": "La", "mean": 4.14, "tensor": [[5.03, 0, 0], [0, 3.97, -0.26], [0, -0.29, 3.42]]}, {"site": "Pd", "mean": 2.87, "tensor": [[2.59, 0, 0], [0, 2.59, 0], [0, 0, 3.43]]}, {"site": "Ga1", "mean": 2.73, "tensor": [[2.62, -0.05, 0], [0.05, 2.62, 0], [0, 0, 2.96]]}, {"site": "Ga2", "mean": 3.09, "tensor": [[3.3, 0, 0], [0, 2.22, 0.36], [0, -0.32, 3.75]]}, {"site": "O1", "mean": -2.26, "tensor": [[-2.24, 0.09, 0], [-0.09, -2.24, 0], [0, 0, -2.29]]}, {"site": "O2", "mean": -2.02, "tensor": [[-1.53, 0.19, 0.5], [0.25, -2.3, 0.49], [0.37, 0.56, -2.24]]}, {"site": "O3", "mean": -2.23, "tensor": [[-2.45, 0.3, 0.15], [0.21, -2.1, -0.38], [0.01, -0.33, -2.13]]}]}, "structure": {"cell": {"a": 8.23, "c": 5.162}, "sites": [["La", "3e", 0.4221, 0, 0], ["Pd", "1a", 0, 0, 0], ["Ga", "2d", "1/3", "2/3", 0.4696], ["Ga", "3f", 0.7586, 0, 0.5], ["O", "2d", "1/3", "2/3", 0.8193], ["O", "6g", 0.0814, 0.2206, 0.7615], ["O", "6g", 0.1475, 0.6905, 0.305]], "relaxed_in": "r²SCAN", "starting_structure": "a guess, made by putting other elements into another crystal's structure, and relaxing or resizing it with learned potentials"}, "ground_state": {"method": "r²SCAN", "program": "dft", "energy_above_hull_meV_per_atom": 0, "magnetic_order": "none"}, "run_times": {"this_property": ["HSE06 single point (23 atoms, 18 k-points): 22 s on 16 vCPUs (AMD EPYC).", "HSE06 DFPT permittivity and Born charges with their ground state (23 atoms, 18 k-points, further k-points of its own for the field's response): 73 s on 16 vCPUs (AMD EPYC).", "Together these used 25 vCPU-minutes."]}}